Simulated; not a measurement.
{"formula": "La4Zn3O9", "space_group": "Pnma", "property": "band gap under pressure", "method": {"name": "r²SCAN, from cells of slightly less and more volume with the shape and atoms relaxed, at 0 K", "program": "dft", "known_error": "In our tests of r²SCAN on nine mostly stiff crystals without moments, the gap's dE/d ln V was on average 1.0 eV from the measured one and its dE/dP 7 meV per GPa, though a soft crystal's error per GPa can be many times that."}, "notes": ["The remaining notes are on the crystal's structure and ground state.", "The gap of an oxide of Zn, Cd, In or tetravalent Sn in r²SCAN is often half the real one."], "values": {"gap_slope_with_pressure_meV_per_GPa": null, "gap_slope_with_log_volume_eV": null, "least_direct_gap_slope_with_log_volume_eV": null, "hydrostatic_bulk_modulus_GPa": null}, "structure": {"cell": {"a": 5.508, "b": 28.379, "c": 5.695}, "sites": [["La", "8d", 0.2329, 0.1729, 0.0165], ["La", "8d", 0.2552, 0.0497, 0.9864], ["Zn", "4c", 0.2088, 0.25, 0.5556], ["Zn", "8d", 0.2476, 0.1101, 0.501], ["O", "4c", 0.3462, 0.25, 0.884], ["O", "8d", 0.0165, 0.6192, 0.2655], ["O", "8d", -0.0059, 0.6026, 0.7594], ["O", "8d", 0.2119, 0.6898, 0.9209], ["O", "8d", 0.2586, 0.5303, 0.0702]], "relaxed_in": "r²SCAN", "starting_structure": "a calculated one from the Materials Project"}, "ground_state": {"method": "r²SCAN", "program": "dft", "energy_above_hull_meV_per_atom": 55, "band_gap_eV": 2.27, "magnetic_order": "none"}, "notes_on_the_results": {"notes": ["Under pressure the cell's shape doesn't follow smoothly, so the numbers that follow may be far off, and don't count as results. With 2% less and more volume (steps of 0.02 in ln V), and the shape and atoms relaxed, the pressure changes by +2.67 and −1.77 GPa, which is a bulk modulus of 111 GPa. Each 1% of volume changes a by 0.45%, b by 0.30% and c by 0.26%. The r²SCAN gap changes by −131 meV when squeezed and by +144 meV when stretched, so dE/d ln V is 6.87 eV and dE/dP is −61.8 meV per GPa. The gap stays direct, so the least direct gap has nearly the same slope."]}, "run_times": {"this_property": ["r²SCAN relaxation in a fixed cell, 8 runs (64 atoms, 48 k-points): from 54 s to 3.5 min (both of those: 6 steps) on 16 vCPUs, summing to 19 min.", "r²SCAN single point with band energies, 3 runs (64 atoms, 18 k-points): from 55 s (bands at 36 k-points) to 65 s (bands at 25 k-points) on 16 vCPUs (Intel Xeon), summing to 3.0 min.", "Together these used 5.9 vCPU-hours."]}}